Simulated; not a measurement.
{"formula": "Li2PaUN4", "space_group": "I-4m2", "property": "Bader charges", "method": {"name": "r²SCAN, with Bader's analysis of the density", "program": "our DFT code", "known_error": "In our tests on over 100 crystals, our DFT code's and VASP's mean charges of an element differed by 0.01 e in the median, and by about 0.3 e at most, in perchlorates, where our DFT code's match a calculation with all the electrons."}, "notes": ["A Bader charge is not an oxidation state: in a salt it's usually smaller, and in an alloy it also counts how the atoms share the space.", "Our own script averages the atoms' charges, and gives any maximum of the density on a bond between two like atoms of a non-metal or metalloid to those atoms.", "The values leave out spin–orbit coupling.", "The remaining notes are on the crystal's structure and ground state.", "Few compounds of Pa have been made, so a missing competing phase is likelier than usual.", "A partly filled 5f shell has several states in r²SCAN, and a calculation can end in one that is up to 0.1 eV per atom above the lowest, with another gap and another ranking of the magnetic orders. In our tests against measurement, r²SCAN bound U₂N₃ too strongly, by 0.12 to 0.15 eV per atom, though it had UN's formation energy right.", "The ground state's moments on uranium are the spins alone, without the orbital moments that spin–orbit coupling brings. The real moments on uranium, and their order, may be quite different, or they may vanish.", "r²SCAN puts the filled 5f levels of uranium too high and the empty ones too low, so the real gap may be much wider than r²SCAN's.", "With spin–orbit coupling a gap in r²SCAN is usually too narrow, so it needn't be nearer the real one than the gap without.", "r²SCAN can choose the wrong magnetic order, or give one to a crystal that really has none."], "caution": "The crystal's structure or ground state is in some doubt; see the notes after the results.", "values": {"mean_charges_e": {"Li": 0.88, "Pa": 2.56, "U": 2.41, "N": -1.68}, "mean_basin_volumes_Å3": {"Li": 3.6, "Pa": 17.0, "U": 16.5, "N": 17.1}}, "structure": {"cell": {"a": 4.4, "c": 11.259}, "sites": [["Li", "2a", 0, 0, 0], ["Li", "2c", 0, 0.5, 0.25], ["Pa", "2b", 0, 0, 0.5], ["U", "2d", 0, 0.5, 0.75], ["N", "4e", 0, 0, 0.2897], ["N", "4f", 0, 0.5, 0.5451]], "relaxed_in": "r²SCAN", "starting_structure": "a calculated one from the Alexandria database"}, "ground_state": {"method": "r²SCAN", "program": "our DFT code", "energy_above_hull_meV_per_atom": 0, "magnetic_order": "ferromagnetic", "kind_of_order_is_decided_in_this_method": false}, "notes_on_the_results": {"notes": ["The remaining notes are on the crystal's structure and ground state.", "The magnetic order is undecided, since the lowest states are too close to rank with confidence.", "The gap depends on the order: in r²SCAN and on the same k-points, another state, with opposed spins and no net moment, has a gap that is 0.32 eV wider."]}, "run_times": {"this_property": ["Our DFT code, r²SCAN single point with Bader charges (8 atoms, 576 k-points, spin-polarised): 48 s on 4 vCPUs (AMD EPYC)."]}}